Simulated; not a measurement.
{"formula": "Hf2AgN", "space_group": "Cmcm", "property": "optical response and colour of a metal", "method": {"name": "r²SCAN", "program": "dft", "known_error": "In our tests on 21 metals, its reflectance near 633 nm missed the measured one by 4 percentage points in the median, but by 19 to 28 in copper, TiN and AuAl₂, and in an earlier test by 38 in VN."}, "notes": ["The spectrum is that of independent particles, without local fields or spin–orbit coupling. The free electrons' damping isn't calculated, but taken as 0.1 eV. The transitions between bands are smeared by 0.1 eV, and their lifetimes, which would smooth peaks and dips, are left out.", "A reflectance is a flat surface's at normal incidence, and the colour is that of its mirror reflection in daylight. They and ε are means over polarisations. The film is free-standing and has that mean ε, and the sunlight is AM1.5G. The sphere is far smaller than the wavelength, and a value for a range is a mean over photon energy.", "r²SCAN puts the filled d bands of Ag too high, so any transitions from them begin too low, in a true metal by some tenths of an eV.", "The lowest plasmon is taken as the first energy at which ε₁ rises through zero with an ε₂ under 2, or under 5 if that zero is sharp. The strongest peak of energy loss can lie far higher. Over 8 eV ε₁ often grazes zero, so the plasmon can be many eV wide, and another zero could have counted. Its energy hasn't been tested against measurement."], "values": {"unscreened_plasma_energy_of_free_electrons_eV": 3.21, "least_unscreened_plasma_energy_over_polarisations_eV": 2.4, "polarisation_of_plasmon_and_onset": "along a", "lowest_plasmon_eV": 15.07, "interband_onset_eV": null, "reflectance_percent": {"450 nm": 50, "550 nm": 55, "633 nm": 58, "650 nm": 57}, "permittivity_at_633_nm": {"ε1": -2.2, "ε2": 23}, "interband_ε2": {"0.5 eV": 42, "0.75 eV": 34, "1 eV": 30, "1.25 eV": 27, "1.5 eV": 29, "2 eV": 22, "3 eV": 9.8, "5 eV": 5.9}, "plasmonic_quality_−ε1/ε2_at_633_nm": 0.09, "colour_CIELAB": {"L*": 79, "a*": 1, "b*": 6, "C*": 6}, "sunlight_absorbed_by_an_opaque_piece_percent": 44, "daylight_through_a_10_nm_film_percent": 25, "width_of_hyperbolic_range_eV": 0.0, "absorption_of_a_small_sphere_in_water_um2_per_um3": {"400 to 700 nm": 18, "700 to 1350 nm": 4.7}, "mean_interband_ε2_from_800_to_2500_nm": 32}, "structure": {"cell": {"a": 3.208, "b": 17.282, "c": 4.516}, "sites": [["Hf", "4c", 0, 0.111, 0.25], ["Hf", "4c", 0, 0.289, 0.25], ["Ag", "4c", 0, 0.456, 0.25], ["N", "4c", 0, 0.6987, 0.25]], "relaxed_in": "r²SCAN", "starting_structure": "a calculated one from the Alexandria database"}, "ground_state": {"method": "r²SCAN", "program": "dft", "energy_above_hull_meV_per_atom": 28, "magnetic_order": "none"}, "notes_on_the_results": {"notes": ["The free electrons' plasma energy is 3.21 eV (3.7 along a, 2.4 along b and 3.4 along c). The plasmon is given for light polarised along a, where the crystal conducts best. That polarisation's ε₁ first rises through zero at 0.60 eV, but with an ε₂ of 46 that is too damped to count as a plasmon. The lowest zero that is sharp, or has little loss, is the plasmon at 15.07 eV. By axis, the lowest plasmons are: none under 8 eV (a zero at 0.60 eV is too damped) along a, 4.46 eV (a zero at 0.60 eV is too damped) along b and none under 8 eV (a zero at 0.99 eV is too damped) along c.", "Up to 8 eV, the mean ε₂ of the transitions between bands has a local peak of 7.2 at 5.7 eV. For light polarised along a, the ε₂ of the transitions between bands is already over 1 at 0.3 eV, the lowest energy that is looked at, so no onset is given. A clear window, in which it stays under 1 just above the plasmon, is looked for only where the plasmon lies under 5 eV.", "At 633 nm, by axis, ε is −2.5 + 25i along a, 0.34 + 22i along b and −4.4 + 23i along c. Depending on the polarisation, it reflects 59% along a, 55% along b and 60% along c, a contrast of 4 points by the unrounded values.", "Between 0.5 and 5 eV, a small sphere of it in water absorbs with its most prominent peak at 4.40 eV, where its cross-section for each volume is 62 μm² per μm³ and ε is −0.62 + 5.0i for the polarisation that absorbs most. The sphere's plasmon needs ε₁ near −3.5 and a small ε₂.", "From 2.85 eV to 4.49 eV, ε₁ is negative for one polarisation and positive for another, and that is the widest of several such stretches. But to count as hyperbolic it has to be larger in size than ε₂ in both, and no such range is 0.05 eV wide. Within that stretch it comes nearest at 4.20 eV, where ε is −1.5 + 5.9i along a, −1.3 + 6.7i along b and 1.9 + 8.0i along c."]}, "run_times": {"this_property": ["r²SCAN single point with independent-particle optics (8 atoms, 560 k-points, 280-point k-mesh for the optics, 137 bands, k·p interpolation between the k-points): 83 s on 4 vCPUs (AMD EPYC)."]}}